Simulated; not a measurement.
{"formula": "SrPu2S4", "space_group": "Cmcm", "property": "Bader charges", "method": {"name": "r²SCAN+rVV10, with Bader's analysis of the density", "program": "our DFT code", "known_error": "In our tests on over 100 crystals, our DFT code's and VASP's mean charges of an element differed by 0.01 e in the median, and by about 0.3 e at most, in perchlorates, where our DFT code's match a calculation with all the electrons."}, "notes": ["A Bader charge is not an oxidation state: in a salt it's usually smaller, and in an alloy it also counts how the atoms share the space.", "Our own script averages the atoms' charges, and gives any maximum of the density on a bond between two like atoms of a non-metal or metalloid to those atoms.", "The values leave out spin–orbit coupling.", "The remaining notes are on the crystal's structure and ground state.", "A partly filled 5f shell has several states in r²SCAN, and a calculation can end in one that is up to 0.1 eV per atom above the lowest, with another gap and another ranking of the magnetic orders.", "r²SCAN puts the filled 5f levels of plutonium too high and the empty ones too low, so the real gap may be much wider than r²SCAN's.", "The ground state's band edges weren't searched for again with spin–orbit coupling, so its gap with that may be too wide. The ground state's two gaps alone don't show whether spin–orbit coupling has inverted the bands.", "With spin–orbit coupling a gap in r²SCAN+rVV10 is usually too narrow, unless the bands are inverted, so it needn't be nearer the real one than the gap without.", "r²SCAN+rVV10 can choose the wrong magnetic order, or give one to a crystal that really has none."], "caution": "The crystal's structure or ground state is in some doubt; see the notes after the results.", "structure": {"cell": {"a": 4.016, "b": 13.484, "c": 13.3}, "sites": [["Sr", "4c", 0, 0.116, 0.25], ["Pu", "8f", 0, 0.3682, 0.0682], ["S", "4a", 0, 0, 0], ["S", "4c", 0, 0.4602, 0.25], ["S", "8f", 0, 0.2675, 0.6159]], "relaxed_in": "r²SCAN+rVV10", "starting_structure": "a calculated one from the Alexandria database"}, "values": {"mean_charges_e": {"Sr": 1.55, "Pu": 1.82, "S": -1.3}, "mean_basin_volumes_Å3": {"Sr": 19.1, "Pu": 20.4, "S": 30.0}}, "ground_state": {"method": "r²SCAN+rVV10", "program": "our DFT code", "energy_above_hull_meV_per_atom": 49, "magnetic_order": "antiferromagnetic"}, "notes_on_the_results": {"notes": ["The remaining notes are on the crystal's structure and ground state.", "The ground state's moments on plutonium are the spins alone, without the orbital moments that spin–orbit coupling brings. The real moments on plutonium, and their order, may be quite different, or they may vanish.", "Against the structure on which the magnetic orders were first compared, the lowest one's relaxation strains the crystal by up to 1.6% and shifts atoms by up to 0.07 Å."]}, "run_times": {"this_property": ["Our DFT code, r²SCAN+rVV10 single point with Bader charges (28 atoms, 120 k-points, spin-polarised): 5.8 min on 16 vCPUs (Intel Xeon)."]}}